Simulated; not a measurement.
{"formula": "RaPuS3", "space_group": "Pnma", "property": "relaxed structure and formation energy", "method": {"name": "r²SCAN+rVV10", "program": "dft", "known_error": "On compounds of Pa to Cm in our tests, with or without rVV10, it missed over 50 measured formation enthalpies by 0.07 to 0.08 eV per atom and 147 volumes by 2.2% on average."}, "notes": ["DFT took every step of the relaxation. No distortion of lower symmetry was looked for, except any that an order of spins or orbitals brings, so the crystal may be unstable against one.", "The values with spin–orbit coupling rest on a further run, with no atom moved and the spins started along c. All the others leave it out. With Pa to Cm we haven't tested the coupling's effect on the formation energy against measurement, and it can differ much between functionals and between programs.", "The hull is built from a list of measured and predicted phases of these elements, in the same method. Most of those were relaxed by a learned potential and then loosely by DFT, which in a few left the potential's cell as it was.", "In our tests the cohesive energies of Th to Cm missed by up to 1 eV per atom.", "The density takes Pu's mass number as 244.", "A label such as S1 counts that element's sites, in the structure's order.", "The formation energy is relative to bcc Ra, distorted δ-Pu (not its usual form, antiferromagnetic in r²SCAN+rVV10, unlike the real metal) and orthorhombic S₈.", "Our list of phases has no other structure of this formula, so none was compared.", "Nearly all the compounds of Ra from which the hull is built are copies of like elements' compounds, so a missing competing phase is likelier than usual.", "A partly filled 5f shell has several states in r²SCAN, and a calculation can end in one that is up to 0.1 eV per atom above the lowest, with another gap and another ranking of the magnetic orders.", "The moments on plutonium are the spins alone, without the orbital moment, which opposes the spin and is usually as large or larger. The real moments on plutonium, and their order, may be quite different, or they may vanish.", "Radium and plutonium have no stable isotopes, so this crystal is radioactive.", "r²SCAN+rVV10 can choose the wrong magnetic order, or give one to a crystal that really has none."], "values": {"formation_energy_eV_per_atom": -2.081, "energy_above_hull_meV_per_atom": 0, "cohesive_energy_eV_per_atom": 5.0, "band_gap_eV": 0.62, "gap_is_direct": true, "least_direct_gap_eV": 0.62, "density_g_per_cm3": 6.65, "volume_Å3_per_atom": 28.28, "magnetic_order": "ferromagnetic", "kind_of_order_is_decided_in_this_method": true, "net_moment_μB_per_formula_unit": 4.0, "formation_energy_with_spin_orbit_eV_per_atom": -2.102, "band_gap_with_spin_orbit_eV": 0.59, "dimensions_of_bonding": 3, "is_polar": false, "nearest_neighbours_Å": {"Pu–S": 2.65, "Ra–S": 3.25}, "neighbours": {"Ra": "8 S at 3.25 to 3.57 Å [2 more S at 4.09 to 4.19 Å]", "Pu": "6 S (4 at 2.65 and 2 at 2.67 Å) [PuS₆ octahedron]", "S1": "2 Pu at 2.65 Å (158° apart) and 2 Ra at 3.25 and 3.33 Å", "S2": "2 Pu at 2.65 and 2.67 Å (156° apart) and 3 Ra (1 at 3.28, 1 at 3.56 and 1 at 3.57 Å)"}, "lowest_mixture_of_other_formulas": [{"formula": "RaPu2S5", "space_group": "P2_1/c", "share_of_atoms": 0.8, "formation_energy_eV_per_atom": -1.98, "structure_is_by_analogy": true}, {"formula": "RaS", "space_group": "Fm-3m", "share_of_atoms": 0.2, "formation_energy_eV_per_atom": -2.289, "structure_is_by_analogy": true}], "energy_above_that_mixture_meV_per_atom": -39}, "structure": {"cell": {"a": 7.442, "b": 10.428, "c": 7.288}, "sites": [["Ra", "4c", 0.045, 0.25, 0.4907], ["Pu", "4a", 0, 0, 0], ["S", "4c", 0.4864, 0.25, 0.5674], ["S", "8d", 0.2083, 0.5337, 0.7088]], "relaxed_in": "r²SCAN+rVV10", "before_relaxation": {"source": "a guess, made by putting other elements into another crystal's structure, with its cell estimated from like compounds, by learned potentials and a fit to DFT's volumes", "space_group": "Pnma", "cell": {"a": 7.471, "b": 10.437, "c": 7.389}, "sites": [["Ra", "4c", 0.0574, 0.25, 0.4856], ["Pu", "4a", 0, 0, 0], ["S", "4c", 0.4786, 0.25, 0.5838], ["S", "8d", 0.2049, 0.5441, 0.7035]]}}, "notes_on_the_results": {"notes": ["Through its 8 S, Ra shares faces with 2 Pu, edges with 4 Ra and 4 Pu, and corners with 6 Ra and 2 Pu. Through its 6 S, Pu shares faces with 2 Ra, edges with 4 Ra, and corners with 2 Ra and 6 Pu (Pu–S–Pu 156 to 158°).", "The relaxed crystal is itself among the listed phases, one built by analogy with a form of BaUS₃.", "The band gap is direct, at Γ. Both edges of the gap belong to the majority spin. The valence bands are as high at the zone-boundary point k = (0.5, 0, 0.5), to within 0.01 eV. r²SCAN puts the filled 5f levels of plutonium too high and the empty ones too low, so the real gap may be much wider than r²SCAN's. Here k is in the reciprocal axes of the conventional cell.", "Spin–orbit coupling changes the gap by at most a third, and on average narrows the direct gaps by under a third of the least one, so the bands are taken not to be inverted by it."]}, "run_times": {"relaxation_and_ground_state": ["r²SCAN+rVV10 single point, 25 runs (spin-polarised): from 34 s (20 atoms, 24 k-points, light settings) to 12 min (40 atoms, 40 k-points) on 16 vCPUs, summing to 81 min.", "r²SCAN+rVV10 relaxation, 2 runs (20 atoms, spin-polarised): 13 min (36 k-points, 10 steps) and 18 min (80 k-points, 8 steps) on 16 vCPUs (Intel Xeon).", "r²SCAN+rVV10 single point with band energies, 3 runs (20 atoms, spin-polarised): from 3.6 min (24 k-points, bands at 15 k-points) to 6.1 min (80 k-points, bands at 73 k-points) on 16 vCPUs (Intel Xeon), summing to 14 min.", "r²SCAN+rVV10+SOC single point with band energies, 2 runs (20 atoms, 24 k-points): 7.1 min (bands at 15 k-points) and 63 min (with a search for the band edges over many further k-points) on 16 vCPUs.", "Together these used 52 vCPU-hours."]}}